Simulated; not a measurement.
{"formula": "Co3Si", "space_group": "Fm-3m", "property": "phonon-limited electrical resistivity", "method": {"name": "An attempt at harmonic phonons and their coupling to each spin's electrons by linear response in PBEsol, without spin–orbit coupling", "program": "dft", "known_error": "It leaves out magnons and disorder of the spins, and in our tests it gave 0.24 to 0.79 times the measured resistivities of seven magnets that are ordered at 300 K, and Fe's current a polarisation of 21%, against 77% measured in a film (arXiv:2412.20531)."}, "notes": ["It's in PBEsol since we don't run r²SCAN's linear response on magnets.", "The remaining notes are on the crystal's structure and ground state.", "r²SCAN can give a metal moments that are too large, or that the real one lacks, and can choose the wrong order."], "values": {"resistivity_300K_microohm_cm": null}, "structure": {"cell": {"a": 5.543}, "sites": [["Co", "4a", 0, 0, 0], ["Co", "8c", 0.25, 0.25, 0.25], ["Si", "4b", 0.5, 0.5, 0.5]], "relaxed_in": "r²SCAN", "starting_structure": "a calculated one from the Open Quantum Materials Database"}, "ground_state": {"method": "r²SCAN", "program": "dft", "energy_above_hull_meV_per_atom": 0, "magnetic_order": "ferromagnetic"}, "notes_on_the_results": {"notes": ["No value is given. In PBEsol it has an imaginary harmonic phonon, of 2.3i meV at q = (0.33, 0.33, 0) in the reciprocal axes of the cell that is given, but the energy's curvature along that mode is only −0.065 eV/Å². That is small enough to be an error of the meshes or the functional. In that phonon, Co has 76% of the atoms' mean square displacement and Si 24%. Of the mean square motion between Co and its nearest neighbours (Co and Si), nearly all is across the bonds. There were 5 runs, in which the phonons' mesh, the k-points and the Fermi surface's mesh stood for supercells of the following widths. At 12, 35 and 101 Å, some phonons came out imaginary between the calculated wavevectors. At 16, 47 and 109 Å, the same happened. At 19, 39 and 109 Å, a calculated phonon was imaginary, at 2.8i meV. At 19, 58 and 109 Å, a calculated phonon was imaginary, at 2.0i meV. At 23, 70 and 109 Å, a calculated phonon was imaginary, at 2.3i meV. For the linear response, the crystal was first relaxed again in PBEsol, where its volume is 1.9% smaller. The moments within its atoms' spheres are 18% below the ground state's, and its net moment is 3.70 μB per formula unit, against the ground state's 4.30."]}, "run_times": {"this_property": ["PBEsol single point (4 atoms, 6×6×6 k-mesh, spin-polarised): 7 s on 4 vCPUs (Intel Xeon).", "PBEsol relaxation, 2 runs (4 atoms, spin-polarised, 5 steps): 10 s (1,024 k-points) and 25 s (17×17×17 k-mesh) on 4 vCPUs (Intel Xeon).", "PBEsol DFPT electron–phonon coupling with its ground state and Boltzmann resistivity, stopped early after an imaginary phonon (4 atoms, 9×9×9 k-mesh, 3×3×3 q-mesh, spin-polarised): 7.3 min on 16 vCPUs (Intel Xeon).", "PBEsol DFPT electron–phonon coupling with its ground state and Boltzmann resistivity, stopped early after an imaginary phonon, 4 runs (4 atoms, spin-polarised): from 7.9 min (10×10×10 k-mesh, 5×5×5 q-mesh) to 2.7 h (18×18×18 k-mesh, 6×6×6 q-mesh) on 60 vCPUs (Intel Xeon), summing to 3.5 h.", "Together these used 213 vCPU-hours."]}}